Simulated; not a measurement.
{"formula": "Y2Ni2Ge3", "space_group": "Cmcm", "property": "optical response and colour of a metal", "method": {"name": "r²SCAN", "program": "dft", "known_error": "In our tests on 21 metals, its reflectance near 633 nm missed the measured one by 4 percentage points in the median, but by 19 to 28 in copper, TiN and AuAl₂, and in an earlier test by 38 in VN."}, "notes": ["The spectrum is that of independent particles, without local fields or spin–orbit coupling. The free electrons' damping isn't calculated, but taken as 0.1 eV. The transitions between bands are smeared by 0.1 eV, and their lifetimes, which would smooth peaks and dips, are left out.", "A reflectance is a flat surface's at normal incidence, and the colour is that of its mirror reflection in daylight. They and ε are means over polarisations. The film is free-standing and has that mean ε, and the sunlight is AM1.5G. The sphere is far smaller than the wavelength, and a value for a range is a mean over photon energy.", "The lowest plasmon is taken as the first energy at which ε₁ rises through zero with an ε₂ under 2, or under 5 if that zero is sharp. The strongest peak of energy loss can lie far higher. Over 8 eV ε₁ often grazes zero, so the plasmon can be many eV wide, and another zero could have counted. Its energy hasn't been tested against measurement."], "values": {"unscreened_plasma_energy_of_free_electrons_eV": 2.33, "least_unscreened_plasma_energy_over_polarisations_eV": 1.94, "polarisation_of_plasmon_and_onset": "along a", "lowest_plasmon_eV": 16.36, "interband_onset_eV": null, "reflectance_percent": {"450 nm": 45, "550 nm": 50, "633 nm": 49, "650 nm": 49}, "permittivity_at_633_nm": {"ε1": 8.1, "ε2": 19}, "interband_ε2": {"0.5 eV": 30, "0.75 eV": 26, "1 eV": 25, "1.25 eV": 27, "1.5 eV": 19, "2 eV": 20, "3 eV": 15, "5 eV": 11}, "colour_CIELAB": {"L*": 76, "a*": -1, "b*": 4, "C*": 5}, "sunlight_absorbed_by_an_opaque_piece_percent": 49, "daylight_through_a_10_nm_film_percent": 23, "width_of_hyperbolic_range_eV": 0.0, "absorption_of_a_small_sphere_in_water_um2_per_um3": {"400 to 700 nm": 13, "700 to 1350 nm": 5.2}, "mean_interband_ε2_from_800_to_2500_nm": 25}, "structure": {"cell": {"a": 4.129, "b": 17.666, "c": 6.701}, "sites": [["Y", "4c", 0, 0.0516, 0.25], ["Y", "4c", 0, 0.8408, 0.25], ["Ni", "8f", 0, 0.3017, 0.5552], ["Ge", "4c", 0, 0.2226, 0.25], ["Ge", "8f", 0, 0.4327, 0.0601]], "relaxed_in": "r²SCAN", "starting_structure": "a calculated one from the Alexandria database"}, "ground_state": {"method": "r²SCAN", "program": "dft", "energy_above_hull_meV_per_atom": 29, "magnetic_order": "none"}, "notes_on_the_results": {"notes": ["The free electrons' plasma energy is 2.33 eV (2.9 along a, 2.1 along b and 1.9 along c). The plasmon is given for light polarised along a, where the crystal conducts best. That polarisation's ε₁ first rises through zero at 0.99 eV, but with an ε₂ of 25 that is too damped to count as a plasmon. The lowest zero that is sharp, or has little loss, is the plasmon at 16.36 eV.", "For light polarised along a, the ε₂ of the transitions between bands is already over 1 at 0.3 eV, the lowest energy that is looked at, so no onset is given. A clear window, in which it stays under 1 just above the plasmon, is looked for only where the plasmon lies under 5 eV.", "At 633 nm, depending on the polarisation, it reflects 48% along a, 49% along b and 50% along c, a contrast of 2 points.", "The absorption of a small sphere of it in water has no strong, clear peak between 0.5 and 5 eV, but rises to 46 μm² per μm³ by 5 eV. The sphere's plasmon needs ε₁ near −3.5 and a small ε₂.", "From 3.00 eV to 5.20 eV, ε₁ is negative for one polarisation and positive for another, and that is the widest of several such stretches. But to count as hyperbolic it has to be larger in size than ε₂ in both, and no such range is 0.05 eV wide. Within that stretch it comes nearest at 3.28 eV, where ε is 3.6 + 12i along a, −4.1 + 15i along b and 3.0 + 12i along c."]}, "run_times": {"this_property": ["r²SCAN single point with independent-particle optics (14 atoms, 288 k-points, 213 bands, k·p interpolation between the k-points): 4.6 min on 4 vCPUs (AMD EPYC)."]}}